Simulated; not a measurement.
{"formula": "Tl3BiNp2S6", "space_group": "C2/m", "property": "electric field gradients and quadrupole couplings", "method": {"name": "r²SCAN+rVV10", "program": "dft", "known_error": "In our tests on 74 crystals, none a known magnet or with a U, 83 quadrupole couplings lay typically 10% from the measured ones, but small ones can be far off, and in four salts with nearly degenerate d orbitals Fe's Mössbauer splittings were mostly 1.6 to 3 times too large."}, "notes": ["The gradients are for atoms at rest. Vzz is the tensor's principal value of largest size. A coupling is the size of eQVzz/h, for the isotope's tabulated quadrupole moment Q (Stone, IAEA, INDC(NDS)-0833, 2021, and for Bi arXiv:2503.19488). A site's number counts its element's sites in the structure's order. The gradients are calculated with harder PAW data than usual, which can change the gradients at elements other than Bi by about a tenth.", "Spin–orbit coupling is left out, which can move the gradients at and beside Tl, Bi and Np. In our tests it moved some heavy elements' by next to nothing, and Bi's in Bi₂Se₃ by over half.", "The gradients are those of the magnetic state, whose order, uneven filling of the orbitals or slight distortion can give a site a gradient or an asymmetry that the structure's symmetry forbids. Where it makes a site's atoms differ, the largest is given. An NQR line leaves out the hyperfine field of that order, which would split it.", "The remaining notes are on the crystal's structure and ground state.", "A partly filled 5f shell has several states in r²SCAN, and a calculation can end in one that is up to 0.1 eV per atom above the lowest, with another gap and another ranking of the magnetic orders.", "The ground state's moments on neptunium are the spins alone, without the orbital moments that spin–orbit coupling brings. The real moments on neptunium, and their order, may be quite different, or they may vanish.", "r²SCAN puts the filled 5f levels of neptunium too high and the empty ones too low, so the real gap may be much wider than r²SCAN's.", "With spin–orbit coupling a gap in r²SCAN+rVV10 is usually too narrow, so it needn't be nearer the real one than the gap without.", "r²SCAN+rVV10 can choose the wrong magnetic order, or give one to a crystal that really has none."], "values": {"sites": {"Tl1": {"Vzz_1e21_V_per_m2": -5.05, "asymmetry": 0.61}, "Tl2": {"Vzz_1e21_V_per_m2": -5.09, "asymmetry": 0.26}, "Bi": {"Vzz_1e21_V_per_m2": -9.63, "asymmetry": 0.16, "Vzz_axis": "at 52° to its shortest bond (to S)", "isotope": "209Bi", "quadrupole_coupling_size_MHz": 98.3, "highest_NQR_line_MHz": 16.3}, "Np": {"Vzz_1e21_V_per_m2": null}, "S1": {"Vzz_1e21_V_per_m2": 6.19, "asymmetry": 0.39, "isotope": "33S", "quadrupole_coupling_size_MHz": 10.4, "highest_NQR_line_MHz": 5.32}, "S2": {"Vzz_1e21_V_per_m2": 5.94, "asymmetry": 0.26, "isotope": "33S", "quadrupole_coupling_size_MHz": 9.97, "highest_NQR_line_MHz": 5.04}}}, "structure": {"cell": {"a": 7.108, "b": 12.367, "c": 7.778, "beta": 107.93}, "sites": [["Tl", "2a", 0, 0, 0], ["Tl", "4g", 0, 0.3329, 0], ["Bi", "2d", 0, 0.5, 0.5], ["Np", "4h", 0, 0.1658, 0.5], ["S", "4i", 0.2333, 0, 0.7066], ["S", "8j", 0.2363, 0.332, 0.7065]], "relaxed_in": "r²SCAN+rVV10", "starting_structure": "a calculated one from the Alexandria database"}, "ground_state": {"method": "r²SCAN+rVV10", "program": "dft", "energy_above_hull_meV_per_atom": 24, "magnetic_order": "antiferromagnetic"}, "notes_on_the_results": {"notes": ["In 10²¹ V/m², Vzz comes out as +8.68 (asymmetry 0.46) at Np. That isn't given as a value, since the f shell may be partly filled, and this calculation can't be relied on for which of its orbitals are filled.", "By Löwdin's projections, Bi's p orbital along the axis of Vzz holds 0.72 electrons, and the two across it 0.69 each on average. These counts move charge from anions to cations, so they compare only between sites with like neighbours, and to about 0.03 electron. In our tests an imbalance of under 0.2 electron followed the gradient poorly."]}, "run_times": {"this_property": ["r²SCAN+rVV10 single point with electric field gradients (24 atoms, 80 k-points, spin-polarised, 800 eV cutoff): 12 min on 16 vCPUs (Intel Xeon).", "r²SCAN+rVV10 single point (24 atoms, 80 k-points, spin-polarised): 2.3 min on 16 vCPUs (Intel Xeon).", "Together these used 3.8 vCPU-hours."]}}